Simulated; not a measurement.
{"formula": "CH8N4O4S", "space_group": "P-1", "property": "refractive index and optical absorption", "method": {"name": "r²SCAN+rVV10 by independent particles, moved to HSE06's gap, without excitons, local fields, phonons or spin–orbit coupling", "program": "dft", "known_error": "In our tests on three crystals of molecules or rare-gas atoms the refractive index was 6 to 9% too high, partly because their relaxed cells are denser than the measured ones."}, "notes": ["Local fields, which are strong in a molecule or a molecular ion, would lower the index most along its bonds, and can halve the birefringence, though they hardly changed a carbonate's.", "The onsets rest on HSE06's gap, which is too narrow in such crystals, and leave out excitons, which lower a real edge and so take back much of that error, or reverse it. In our two tests, that gap lay 0.3 and 0.4 eV above the measured edge of absorption.", "Coordinates of k are in the reciprocal axes of the conventional cell.", "The remaining notes are on the crystal's structure and ground state.", "In a crystal of molecules, the gap in r²SCAN+rVV10 was typically 35 to 45% narrower than by G₀W₀ in our tests."], "values": {"refractive_index_at_long_wavelengths": 1.6, "electronic_permittivity": 2.57, "refractive_index_at_589_nm": 1.62, "refractive_index_at_589_nm_by_polarisation": {"at 43° from c": 1.54, "at 38° from b": 1.64, "at 45° from a": 1.67}, "birefringence_at_long_wavelengths": 0.122, "birefringence_at_589_nm": 0.129, "abbe_number": 63, "onset_of_direct_absorption_at_1_per_μm_eV": 7.07, "onset_above_band_gap_eV": 0.06, "onset_of_direct_absorption_at_10_per_μm_eV": 7.08, "direct_absorption_at_589_nm_per_μm": 0, "efficiency_of_an_ideal_solar_cell_0.5_μm_thick_by_direct_absorption_percent": 0.0}, "structure": {"cell": {"a": 5.87, "b": 7.38, "c": 7.606, "alpha": 106.92, "beta": 103.09, "gamma": 94.4}, "sites": [["C", "2i", 0.1722, 0.41, 0.2511], ["H", "2i", 0.0868, 0.7511, 0.689], ["H", "2i", 0.0997, 0.6454, 0.1681], ["H", "2i", 0.1425, 0.5283, 0.7131], ["H", "2i", 0.1655, 0.0355, 0.2389], ["H", "2i", 0.2751, 0.1904, 0.4689], ["H", "2i", 0.3883, 0.5963, 0.1902], ["H", "2i", 0.4238, 0.2665, 0.1572], ["H", "2i", 0.4641, 0.0849, 0.3457], ["O", "2i", 0.0585, 0.1485, 0.8692], ["O", "2i", 0.2638, 0.2988, 0.6918], ["O", "2i", 0.2569, 0.9603, 0.6473], ["O", "2i", 0.4881, 0.1962, 0.9434], ["N", "2i", 0.0304, 0.6268, 0.7101], ["N", "2i", 0.2205, 0.5581, 0.194], ["N", "2i", 0.3048, 0.1417, 0.3328], ["N", "2i", 0.35, 0.3028, 0.2727], ["S", "2i", 0.2669, 0.1503, 0.7904]], "relaxed_in": "r²SCAN+rVV10", "starting_structure": "a calculated one from the Materials Project"}, "ground_state": {"method": "r²SCAN+rVV10", "program": "dft", "energy_above_hull_meV_per_atom": 97, "magnetic_order": "none"}, "notes_on_the_results": {"notes": ["Every transition is moved up by 1.19 eV, which makes the least direct gap 7.07 eV, as in HSE06. The band gap in HSE06 is 7.01 eV, and without phonons nothing is absorbed between the two.", "The transition across r²SCAN+rVV10's least direct gap, at a point near k = (0.32, 0.29, 0.01), is weak: its Kane energy 2|p|²/m is 0.60 eV, as a mean over polarisations. The first transition at that point whose mean Kane energy is 1 eV or more lies 1.02 eV higher. But absorption is strong just above that gap, so the transition across the least direct gap doesn't describe the edge.", "The polarisations' onsets lie close together: their spread, from where one reaches 1 per μm to where all do, is 0.04 eV.", "Up to 14 eV, the mean ε₂, smoothed by 0.1 eV, has peaks of 2.2 at 7.5 eV, 1.6 at 8.1 eV and 2.5 at 11.5 eV."]}, "run_times": {"this_property": ["HSE06 single point with band energies (36 atoms, 24 k-points, bands at 8 k-points): 18 s on 16 vCPUs (Intel Xeon).", "r²SCAN+rVV10 single point with independent-particle optics (36 atoms, 60 k-points, 146 bands, k·p interpolation between the k-points): 50 s on 16 vCPUs (Intel Xeon).", "r²SCAN+rVV10 single point with independent-particle optics (36 atoms, 60 k-points, 1 k-point for the optics, 60 empty bands): 30 s on 16 vCPUs (Intel Xeon).", "Together these used 26 vCPU-minutes."]}}